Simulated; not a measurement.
{"fragment": "CH3OH", "formula": "CH4O", "covered_by": "chd*, 2 in the cell, or 1.2 a nm²", "abbreviations": {"chd": "1,3-cyclohexadiene, C6H8"}, "face": "Ru(10-15)", "about": "Part of a network of reactions for the thermal atomic layer deposition of Ru on itself. The slab was cut from the crystal at rev-vdW-DF2's lattice (a = 2.711, c = 4.276 Å), and is 7.2 Å thick, with its lowest 50% of atoms held. It has narrow (0001) terraces, between steps of both close-packed sorts. In rev-vdW-DF2's tests of this slab with Cl, CO and an adatom, a finer k-mesh than the energies' moved an energy of adsorption by up to 0.01 eV (0.6%), a wider cell (where the site was the same) by 0.01 eV (0.6%), and more held layers by 0.13 eV (7.0%), where the percentages are of those energies' mean size.", "method": "Plane-wave PAW DFT in our DFT code. rev-vdW-DF2 made the structures and vibrations, from starts that learned potentials proposed, and r²SCAN+rVV10, optB88-vdW and RPBE are single points on those structures. optB88-vdW is close kin to rev-vdW-DF2, so their agreement shows little. RPBE has no dispersion, so it binds large fragments too weakly, to the slab and to each other. A star marks what is adsorbed. Energies are electronic, with no zero-point energy unless they say so. PET-MAD ran with D3 dispersion. The slab is Ru100, with its lowest 50 atoms held, in a cell of 1.69 nm² by 25 Å, with a dipole correction. Its k-mesh is 2×2 shifted for structures and 2×2 shifted for energies, which are extrapolated from a Gaussian smearing of 0.2 eV. Each energy had a search for lower electronic states. rev-vdW-DF2's also tested for a magnet, and the other methods have spin only where it found one. In a bond or a structure the slab's atoms are marked (s) and the layer's (l), and z is from the slab's highest atom under the layer alone. Atoms count as bonded within 1.22 times the sum of their covalent radii plus 0.1 Å, and hollows of different stacking aren't told apart. Wavenumbers are with the slab held still, so by the reduced mass the stretch of a bond to one of its atoms is too low, by up to about half where that atom is much the lighter. The layer is held still too, so the stretch of a heavy atom's bond to one of its light atoms can be several times too low. The layer's copies are spectators, and whatever the equation names is added to them. Every structure has that same count, which stay whole on the slab but are arranged anew, and its energy is taken against the layer alone, as its own search arranged it, which needn't be the lowest way. What is added can squeeze the spectators into the rest of a small cell, which can cost more than on a wide face at this coverage. Only a metal atom that is added, bare or in a complex, may bond to spectators, and not if one of its ligands is their like. Any other bond to one counts as another species, and so as another step. Whether such a layer would form, or last at a process's temperature, isn't tested here.", "the_layer_alone_in_rev-vdW-DF2": {"copies_by_their_bonds": {"C to 1 Ru (×4)": 2}}, "known_errors": ["Against 9 binding energies of H, O and small molecules on Ru, Rh and Ir, derived from measurements, the mean absolute error was 0.33 eV (29% of the mean size) in rev-vdW-DF2, 0.49 (43%) in r²SCAN+rVV10, 0.33 (29%) in optB88-vdW and 0.29 (25%) in RPBE. In rev-vdW-DF2, all of them were too strong. RPBE's error is mostly that of NH₃ and two alkanes, which it binds too weakly or not at all. In rev-vdW-DF2, 7 differences between them of over 0.2 eV (0.61 on average) were 25% off, and 100% had the right sign. So rev-vdW-DF2 missed our pass mark (0.2 eV and 25%, with differences under 50% off and 85% right in sign). Trends between faces are barely tested. No measured case had a halogen, a precursor or a large ligand, or was on Mo or a compound.", "That check is of clean faces. Among spectators only two values were checked, water's binding among O on Ru and CO's barrier to burning among O on Rh (with 0.44 of a layer, against the measured 0.5), and the mean absolute error was 0.18 eV (20% of the mean size) in rev-vdW-DF2, 0.33 (37%) in r²SCAN+rVV10, 0.18 (21%) in optB88-vdW and 0.27 (30%) in RPBE. These are too few for a pass.", "A lower arrangement may exist. A fragment that is no step's reactant has seldom had such a start.", "Of 161 random states and tops on covered faces, a search twice as long from another seed found one lower by over 0.1 eV for 29 (18%), by 1.12 eV at most, and only a higher one for 25. It found one for 1 of the 2 that had none.", "In 14 random cases with no spin in the narrower cells, VASP's r²SCAN+rVV10 gave the saddles' heights over their two ends within 0.008 eV of this program's on average (1.0% of their mean size), and 0.04 eV at worst."], "search": "The learned potential PET-MAD relaxed 66 starts, and then 32 changes to the lowest. Another learned potential relaxed the lowest again. DFT relaxed 4 of the proposed structures.", "reaction": "CH3OH(g) → CH3OH*", "its_energy_eV": {"covered": {"rev-vdW-DF2": -0.81, "r²SCAN+rVV10": -0.95, "optB88-vdW": -0.85, "RPBE": -0.14, "range": "0.81 eV, 118% of their mean size (0.14 eV without RPBE)", "signs": "agree"}, "clean": {"rev-vdW-DF2": -1.02, "r²SCAN+rVV10": -1.19, "optB88-vdW": -1.04, "RPBE": -0.41}}, "rise_from_the_clean_face_eV": {"rev-vdW-DF2": 0.21, "r²SCAN+rVV10": 0.25, "optB88-vdW": 0.19, "RPBE": 0.27, "range": "0.08 eV, 35% of their mean size (0.06 eV without RPBE)", "signs": "agree"}, "in_rev-vdW-DF2": {"bonded": "O to 1 Ru", "bonded_on_the_clean_face": "O to 1 Ru", "bonds_to_the_slab_Å": {"O5–Ru(s)": [2.25]}, "own_bonds_Å": {"C1–H2": 1.1, "C1–H3": 1.1, "C1–H4": 1.1, "C1–O5": 1.44, "O5–H6": 0.99}, "bader_charge_e": -0.02, "bader_charges_e": {"C1": 0.45, "H2": 0.02, "H3": 0.04, "H4": 0.02, "O5": -1.07, "H6": 0.54}, "work_function_eV": {"the_layer_alone": 4.21, "with_it": 4.01}, "wavenumbers_cm-1": "52 85 124 160 208 257 554 962 1046 1123 1293 1402 1431 1440 2897 2979 3046 3260", "to_the_nearest_spectators_Å": ["C1–H(l) 2.79", "H6–H(l) 3.51"], "structure_Å": "C1 0.00 0.00 2.66; H2 0.13 -0.92 2.06; H3 0.95 0.26 3.15; H4 -0.79 -0.13 3.41; O5 -0.34 1.11 1.80; H6 -1.17 0.91 1.29; Ru(s) 0.97 1.62 0.04; H(l) -2.17 -1.69 2.21; H(l) -3.71 3.09 2.34"}, "notes": ["Some of the clean face's values are from a cell of another width."], "run_times": ["a search for a fragment's layers with the learned potential PET-MAD (198 atoms): 7,000 s on 16 vCPUs (AMD EPYC).", "anneals by molecular dynamics, and relaxations with a learned potential, and not DFT (128 atoms): 88 s on one shared H100.", "relaxations with a learned potential, and not DFT, 2 runs (128 to 134 atoms): 2 s each on one shared H100.", "rev-vdW-DF2 relaxation of a slab in our DFT code, 8 runs (128 to 134 atoms): 254 to 772 s each on 16 vCPUs (AMD EPYC, Intel Xeon).", "rev-vdW-DF2 single point on a slab in our DFT code, with a search for lower electronic states, 3 runs (128 to 134 atoms): 129 to 1,372 s each on 16 vCPUs (AMD EPYC, Intel Xeon).", "a search for a fragment's poses with the learned potential PET-MAD (106 atoms): 294 s on 16 vCPUs (Intel Xeon).", "a search for a fragment's poses among spectators with the learned potential PET-MAD (134 atoms): 476 s on 16 vCPUs (Intel Xeon).", "r²SCAN+rVV10 single point on a slab in our DFT code, with a search for lower electronic states, 2 runs (128 to 134 atoms): 284 to 474 s each on 16 vCPUs (AMD EPYC).", "optB88-vdW single point on a slab in our DFT code, with a search for lower electronic states, 2 runs (128 to 134 atoms): 86 to 104 s each on 16 vCPUs (AMD EPYC, Intel Xeon).", "RPBE single point on a slab in our DFT code, with a search for lower electronic states, 2 runs (128 to 134 atoms): 67 to 68 s each on 16 vCPUs (AMD EPYC).", "rev-vdW-DF2 force constants of an adsorbate by finite differences in our DFT code (134 atoms): 1,460 s on 16 vCPUs (AMD EPYC)."]}